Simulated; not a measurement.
{"formula": "YRhPt4", "space_group": "Cmmm", "property": "relaxed structure and formation energy", "method": {"name": "r²SCAN", "program": "our DFT code", "known_error": "On alloys and other crystals with few anions or none in our tests, it missed measured formation enthalpies by 0.05 eV per atom and volumes by 1.5% on average. Its competing phases and elements may have used any of our builds. Put on one zero, their energies agreed within 0.13 meV per atom in nine of ten, but about one magnetic run in fifty ended in another state."}, "notes": ["The values with spin–orbit coupling rest on a further run, with no atom moved. All the others leave it out. In our tests on six compounds, our DFT code and VASP differed by 0.01 eV per atom on average in the coupling's effect on the formation energy.", "The hull is built from a list of measured and predicted phases of these elements, in the same method. Most of those were relaxed by a learned potential and then loosely by DFT, which in a few left the potential's cell as it was.", "In our tests the cohesive energies of 22 transition metals missed by 0.4 eV per atom on average, and a compound carries its elements' errors in proportion.", "The states at the Fermi level are averaged over about 0.1 eV.", "A label such as Pt1 counts that element's sites, in the structure's order.", "The formation energy is relative to hcp Y (ferromagnetic in r²SCAN, unlike the real metal; the moments lower that metal by about 40 meV per Y atom), fcc Rh and fcc Pt.", "Our list of phases has no other structure of this formula, so none was compared."], "values": {"formation_energy_eV_per_atom": -0.694, "energy_above_hull_meV_per_atom": 29, "cohesive_energy_eV_per_atom": 6.07, "band_gap_eV": 0.0, "states_at_fermi_level_per_eV_per_atom": 0.56, "unenhanced_sommerfeld_coefficient_mJ_per_K2_per_mol_of_atoms": 1.32, "density_g_per_cm3": 15.19, "volume_Å3_per_atom": 17.72, "magnetic_order": "none", "formation_energy_with_spin_orbit_eV_per_atom": -0.676, "band_gap_with_spin_orbit_eV": 0.0, "states_at_fermi_level_with_spin_orbit_per_eV_per_atom": 0.57, "dimensions_of_bonding": 3, "is_polar": false, "nearest_neighbours_Å": {"Rh–Pt": 2.63, "Y–Pt": 3.04}, "neighbours": {"Y": "14 Pt (4 at 3.04, 2 at 3.06 and 8 at 3.43 Å) and 4 Rh at 3.45 Å", "Pt1": "2 Rh at 2.63 Å, 6 Pt (2 at 2.65 and 4 at 2.69 Å) and 4 Y at 3.43 Å [distorted icosahedron]", "Pt2": "2 Rh at 2.66 Å, 7 Pt (4 at 2.69, 1 at 2.97 and 2 at 3.09 Å) and 3 Y (2 at 3.04 and 1 at 3.06 Å)", "Rh": "8 Pt (4 at 2.63 and 4 at 2.66 Å) and 4 Y at 3.45 Å [icosahedron]"}, "lowest_mixture_of_other_formulas": [{"formula": "YPt5", "space_group": "P6/mmm", "share_of_atoms": 0.5, "formation_energy_eV_per_atom": -0.741, "structure_is_by_analogy": true}, {"formula": "YPt3", "space_group": "Pm-3m", "share_of_atoms": 0.333, "formation_energy_eV_per_atom": -1.057, "structure_is_from": "the Materials Project"}, {"formula": "Rh", "share_of_atoms": 0.167}], "energy_above_that_mixture_meV_per_atom": 29}, "structure": {"cell": {"a": 5.306, "b": 9.091, "c": 4.408}, "sites": [["Y", "2a", 0, 0, 0], ["Pt", "4f", 0.25, 0.25, 0.5], ["Pt", "4i", 0, 0.3367, 0], ["Rh", "2c", 0.5, 0, 0.5]], "relaxed_in": "r²SCAN", "before_relaxation": {"source": "a guess, made by putting other elements into a known structure and scaling its cell", "space_group": "Cmmm", "cell": {"a": 5.171, "b": 9.586, "c": 4.219}, "sites": [["Y", "2a", 0, 0, 0], ["Pt", "4f", 0.25, 0.25, 0.5], ["Pt", "4i", 0, 0.3192, 0], ["Rh", "2c", 0.5, 0, 0.5]]}}, "notes_on_the_results": {"notes": ["DFT reaches this structure both by itself and after a learned potential has taken the relaxation's first steps. No distortion of lower symmetry was looked for, except any that an order of spins or orbitals brings, so the crystal may be unstable against one.", "No lower state came from starting with parallel or opposed spins."]}, "run_times": {"relaxation_and_ground_state": ["The learned potential PET-MAD, first guess at the structure, which DFT may not use (6 atoms): 11 s on 4 vCPUs (AMD EPYC).", "Our DFT code, r²SCAN single point, 12 runs: from 5 s (6 atoms, 300 k-points, light settings) to 41 s (12 atoms, 180 k-points, spin-polarised, light settings) on 4 vCPUs (AMD EPYC), summing to 3.3 min.", "Our DFT code, r²SCAN single point, 2 runs (12 atoms, spin-polarised, light settings): 12 s (150 k-points) and 15 s (168 k-points) on 16 vCPUs (AMD EPYC).", "Our DFT code, r²SCAN relaxation, 2 runs (6 atoms, 5 steps): 11 s (160 k-points) and 17 s (360 k-points) on 4 vCPUs (AMD EPYC).", "Our DFT code, r²SCAN single point with band energies (6 atoms, 420 k-points, bands at 334 k-points): 8 s on 16 vCPUs (AMD EPYC).", "Our DFT code, r²SCAN single point with density of states (6 atoms, 216 k-points, 1,728-point k-mesh for the density of states): 23 s on 4 vCPUs (AMD EPYC).", "Our DFT code, r²SCAN+SOC single point with density of states (6 atoms, 216 k-points, 1,728-point k-mesh for the density of states): 14 s on 16 vCPUs (AMD EPYC).", "Together these used 30 vCPU-minutes."]}}